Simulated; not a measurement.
{"formula": "LiCa3SbO6", "space_group": "R-3c", "property": "Mössbauer parameters", "of": {"nucleus": "121Sb"}, "method": {"name": "r²SCAN", "program": "dft", "known_error": "In our tests its isomer shifts missed 16 measured ones by 0.5 mm/s on average, and its quadrupole couplings missed 83 measured ones of various elements, three of them Sb's, by 10% in the median."}, "notes": ["The parameters are for atoms at rest. The coupling is eQVzz, for a tabulated quadrupole moment Q of −543 mb (Stone, IAEA, INDC(NDS)-0833, 2021).", "The isomer shift is against InSb, from the density at the nucleus by a straight line that is fitted to measured shifts. In our tests that line put InSb itself at +0.47 mm/s, and not at zero. How well it ranks similar crystals hasn't been tested.", "Spin–orbit coupling is left out, which can move the gradients at and beside Sb. In our tests it moved some heavy elements' by next to nothing, and Bi's in Bi₂Se₃ by over half.", "The remaining notes are on the crystal's structure and ground state.", "The gap in r²SCAN is typically 20 to 30% too narrow, by our tests."], "structure": {"cell": {"a": 9.388, "c": 10.825}, "sites": [["Li", "6a", 0, 0, 0.25], ["Ca", "18e", 0.3455, 0, 0.25], ["Sb", "6b", 0, 0, 0], ["O", "36f", 0.0335, 0.1865, 0.3945]], "relaxed_in": "r²SCAN", "starting_structure": "a calculated one from the Materials Cloud three-dimensional crystals database, as copied in the data set Massive Atomic Diversity"}, "values": {"sites": {"Sb": {"isomer_shift_mm_per_s": 8.28, "quadrupole_coupling_mm_per_s": 0.06, "Vzz_1e21_V_per_m2": -0.135, "asymmetry": 0, "Vzz_axis": "along c"}}}, "ground_state": {"method": "r²SCAN", "program": "dft", "energy_above_hull_meV_per_atom": 0, "magnetic_order": "none"}, "notes_on_the_results": {"notes": ["By Löwdin's projections, Sb's valence shell holds 0.95 s and 1.88 p electrons, of which the p orbital along the axis of Vzz holds 0.64 electrons, and the two across it 0.62 each on average. These counts move charge from anions to cations, so they compare only between sites with like neighbours, and to about 0.03 electron. So small an imbalance says little about the gradient. In a few test crystals an s electron was worth about −19 mm/s of shift, and a p electron +1."]}, "run_times": {"this_property": ["r²SCAN single point with electric field gradients (22 atoms, 128 k-points): 9 s on 4 vCPUs (AMD EPYC).", "r²SCAN single point (22 atoms, 128 k-points): 29 s on 4 vCPUs (Intel Xeon).", "Together these used 2.5 vCPU-minutes."]}}